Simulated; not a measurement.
{"formula": "BaCu4As2", "space_group": "R-3m", "property": "plasma frequency and Fermi velocity", "method": {"name": "r²SCAN", "program": "The DFT code and BoltzTraP2 26.3.1", "known_error": "In our tests on 28 metals, its plasma frequencies missed the measured ones by 13% in the median and were mostly too high, most of all in the magnets Fe and FeSn, at 1.7 and 2.6 times the measured."}, "notes": ["BoltzTraP2 interpolated the bands from 512 irreducible k-points. The sums over the Fermi surface are at 300 K, without spin–orbit coupling. The plasma frequency is Drude's, unscreened. All electrons are taken to have one mean free path λ, which isn't calculated. Correlations that make electrons heavier are left out.", "The remaining notes are on the crystal's structure and ground state.", "A real form can lie above another if it is made at high pressure or temperature. DFT can also misrank two forms, as r²SCAN puts rutile above anatase, and hcp Co above bcc."], "caution": "The crystal's structure or ground state is in some doubt; see the notes after the results.", "values": {"plasma_frequency_eV": 2.88, "rms_fermi_velocity_1e5_m_per_s": 5.27, "resistivity_times_mean_free_path_1e-16_ohm_m2": 33.4, "lowest_plasma_frequency_eV": 2.63, "highest_plasma_frequency_eV": 2.99, "resistivity_times_mean_free_path_along_best_axis_1e-16_ohm_m2": 30.0, "resistivity_times_mean_free_path_along_worst_axis_1e-16_ohm_m2": 43.1}, "structure": {"cell": {"a": 4.189, "c": 24.705}, "sites": [["Ba", "3a", 0, 0, 0], ["Cu", "6c", 0, 0, 0.1445], ["Cu", "6c", 0, 0, 0.4442], ["As", "6c", 0, 0, 0.2428]], "relaxed_in": "r²SCAN", "starting_structure": "a measured one from the Crystallography Open Database"}, "ground_state": {"method": "r²SCAN", "program": "dft", "energy_above_hull_meV_per_atom": 47, "magnetic_order": "none"}, "notes_on_the_results": {"notes": ["The plasma frequency is 2.99 eV in the ab plane and 2.63 along c, with a root mean square of 2.88.", "The resistivity times λ is 30.0 × 10⁻¹⁶ Ω m² in the ab plane and 43.1 along c, with a harmonic mean of 33.4.", "The remaining notes are on the crystal's structure and ground state.", "Another structure of this formula, one from Alexandria in space group Cmmm, lies 29 meV per atom below the crystal."]}, "run_times": {"this_property": ["r²SCAN single point with band energies (7 atoms, 432 k-points, bands at 80 k-points): 16 s on 4 vCPUs (AMD EPYC).", "r²SCAN single point with band energies, 4 runs (7 atoms, 432 k-points): from 8 s (bands at 213 k-points) to 14 s (bands at 320 k-points) on 16 vCPUs (AMD EPYC), summing to 42 s.", "BoltzTraP2, band interpolation and Boltzmann transport, 3 runs (7 atoms, 5 bands): from 6 s (80 irreducible k-points) to 7 s (512 irreducible k-points) on 4 vCPUs (AMD EPYC), summing to 19 s.", "Together these used 14 vCPU-minutes."]}}